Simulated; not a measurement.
{"property": "adsorption energy", "adsorbate": "neopentane", "adsorbate_name": "neopentane", "adsorbate_formula": "C5H12", "surface": "α-cristobalite SiO₂(101) with 4.9 single silanols per nm²", "series": ["Adsorption of neopentane on the metals, nitrides and oxides that meet in selective deposition, changing the surface"], "definition": "The energy of the slab with one adsorbate, less those of the relaxed clean slab and the free adsorbate, so that a negative one means binding. It has no zero-point, thermal or spin–orbit term.", "method": "Plane-wave PAW DFT, with a dipole correction and Gaussian smearing of 0.01 eV, extrapolated to none. r²SCAN+rVV10 relaxed the slabs at a cutoff of 570 eV with the Γ point. rev-vdW-DF2, RPBE-D3, HSE06-D3 and ωB97M-V are self-consistent single points on those structures, at 510 eV (570 for ωB97M-V). D3 is the dftd3 library's, with zero damping for RPBE and Becke–Johnson damping for HSE06. The free adsorbate is in a box, at Γ, relaxed from a conformer that the learned potential OrbMol chose. The DFT code's cutoffs are the middle of a smooth edge, and its single points have its search for lower electronic states. The slab's runs have no spin, and that with the adsorbate was tested for a magnetic state.", "slab": "The slab was cut from the bulk crystal, with two sheets of tetrahedra. Its lowest layers are held at the bulk's places, and their cut bonds are capped with H. Its top was annealed with the learned potential PET-MAD-S 1.6, and r²SCAN+rVV10 then chose among several forms. Its cell has 64 O, 32 Si and 16 H, and one adsorbate on one side, which is 0.61 per nm².", "search": "The learned potential PET-MAD with D3 and another learned potential proposed poses from 240 starts and 48 further moves. DFT took a few steps in 10 trials, and went on to relax 4. The search was for the whole molecule, and didn't look for its reactions, whose products may lie much lower. Starts were put in contact, so a barrier may lie between the gas and a structure here.", "known_errors": "Against 14 measured energies of small molecules on hydroxylated silica, r²SCAN+rVV10 failed our check. It missed them by 0.51 eV on average (95% of their mean), mostly binding too strongly, and changes between like cases by 0.30 eV (326%). The other methods' errors in the energies were 83% in rev-vdW-DF2, 78% in RPBE-D3, 101% in HSE06-D3 and 93% in ωB97M-V. All but one of those cases set a powder against the best site of a small patch of glass, which has deep hollows and strained Si. They leave out additions across a Si–O bond, by a rule made after the first results. On quartz, the one crystal, r²SCAN+rVV10's error was 5%. In 76 adsorptions of molecules on silicon and, less often, its oxide and nitride, mostly weak ones, the mean differences from our values corrected to CCSD(T) were 8% (0.05 eV) for r²SCAN+rVV10, 10% for rev-vdW-DF2, 12% for ωB97M-V, 15% for RPBE-D3 and 17% for HSE06-D3. In 70 random cases, two searches that were at least as thorough as this one differed by over 0.05 eV in five (by up to 1.2 eV, or about 50%), and in a sixth only one of them found a minimum with the molecule whole. So a lower structure is missed in a few per cent or more. In 25 cases, 1.3 to 2 times the area moved the energy by 0.02 eV on average (1%), and 0.19 at most. In 27 cases on nine crystalline faces, a slab half as thick again moved it by 0.01 eV on average (1%) and 0.08 at most, but on rutile TiO₂(110) the thickness moved it by up to 0.3 eV (12%).", "adsorption_energy_eV": {"r²SCAN+rVV10": -0.34, "rev-vdW-DF2": -0.29, "RPBE-D3": -0.33, "HSE06-D3": -0.38, "ωB97M-V": -0.36}, "agreement": "The 5 functionals agree on the sign. They span 0.09 eV, or 26% of r²SCAN+rVV10's value.", "in_r²SCAN+rVV10": {"geometry": {"about": "A bond here is a distance within 0.4 Å of the sum of two covalent radii, or 0.3 Å with H.", "binding": "No atom of it is within bonding distance of the surface, and it has no ordinary hydrogen bond.", "pair_that_comes_nearest_to_a_bond_ang": {"adsorbate C to surface H": 2.41}, "height_of_its_lowest_C_over_the_outermost_O_ang": 1.51, "largest_move_in_the_slab_but_for_H_ang": {"O": 0.27}, "shortest_distance_to_its_periodic_images_ang": 8.84}, "parts_of_the_energy_eV": {"straining_the_slab": 0.05, "straining_the_adsorbate": 0.01, "joining_the_two_in_those_shapes": -0.4}, "rVV10's_term_within_the_whole_eV": -0.23, "bader_charges_e": {"net_on_the_adsorbate's_atoms": 0.02}, "dipole_of_the_free_adsorbate_debye": 0.0, "shift_of_the_vacuum_level_on_adsorption_eV": -0.16, "structure": {"about": "In Å, from the slab's nearest atom, with z along the outward normal.", "cell_ang": [[12.857, 0.0, 0.0], [-2.052, 12.692, 0.0], [0.0, 0.0, 29.0]], "adsorbate": ["C -0.63 -2.21 3.47", "C -0.26 -2.43 2.00", "C 0.91 -1.52 1.63", "C -1.47 -2.10 1.12", "C 0.15 -3.89 1.79", "H -0.93 -1.17 3.65", "H 0.22 -2.43 4.12", "H -1.46 -2.85 3.77", "H 1.20 -1.66 0.58", "H 1.80 -1.75 2.24", "H 0.67 -0.47 1.81", "H -2.32 -2.74 1.36", "H -1.24 -2.25 0.06", "H -1.80 -1.06 1.26", "H 1.00 -4.15 2.42", "H -0.68 -4.56 2.03", "H 0.43 -4.07 0.75"], "nearest_atoms_of_the_slab": ["H 0.00 0.00 0.00", "O -0.53 -3.99 -1.75", "H 3.42 -0.28 -0.32", "O 0.60 -1.61 -2.22", "O -0.11 0.54 -0.79", "O 3.72 -2.67 -0.73", "O -2.16 -5.69 -0.40", "O -1.75 -0.67 -2.57", "Si -0.24 -0.23 -2.22", "H -1.78 -6.56 -0.23", "Si -1.81 -4.98 -1.83", "Si 0.51 -3.16 -2.67", "O 3.49 0.68 -0.34", "O -3.12 -4.11 -2.19", "O 1.99 -3.76 -2.44", "H 4.62 -2.67 -0.38", "H -5.57 -3.46 -0.31", "O -4.25 -0.82 -1.74"]}}, "orbital_levels_from_the_vacuum_eV": {"about": "A thin slab's edges differ from a thick crystal's, and may be those of either face. An empty level within 1.2 eV of the vacuum is left out.", "r²SCAN+rVV10": {"clean_slab_over_the_whole_zone": {"highest_filled": -8.31, "lowest_empty": -1.59}, "free_adsorbate": {"highest_filled": -7.87}, "with_the_adsorbate_on_the_mesh": {"highest_filled": -8.01, "lowest_empty": -1.42, "shares_of_those_on_the_adsorbate": [0.84, 0.07]}}, "HSE06": {"clean_slab_over_the_whole_zone": {"highest_filled": -9.17, "lowest_empty": -1.4}, "free_adsorbate": {"highest_filled": -8.58}, "with_the_adsorbate_on_the_mesh": {"highest_filled": -8.71, "lowest_empty": -1.24, "shares_of_those_on_the_adsorbate": [0.96, 0.14]}}}, "runs_below": "They are those on the slab with its adsorbate, and any that ran out of memory. The references' had like inputs, and are left out with their warnings. The first steps were stopped after six on purpose, which the DFT code can call a failure.", "run_times": ["relaxations with a learned potential, and not DFT (129 atoms): 22 s on one shared H100.", "search for poses with the learned potential PET-MAD-S 1.6.0 and D3 (129 atoms): 1,343 s on 16 vCPUs (AMD EPYC).", "r²SCAN+rVV10 first steps from several poses in the DFT code, 3 runs (129 atoms): 276 to 481 s each on 8 vCPUs (AMD EPYC).", "r²SCAN+rVV10 relaxation, 4 runs (129 atoms): 30 to 375 s each on 8 vCPUs (AMD EPYC, Intel Xeon).", "r²SCAN+rVV10 single point, 2 runs (129 atoms): 185 to 253 s each on 8 vCPUs (AMD EPYC, Intel Xeon).", "rev-vdW-DF2 and RPBE single points (129 atoms): 77 s on 8 vCPUs (AMD EPYC).", "HSE06 single point (129 atoms): 12 s on one H200.", "ωB97M-V single point (129 atoms): 20 s on one H200."]}